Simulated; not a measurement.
{"formula": "Sr6RhGa", "space_group": "Amm2", "property": "electric field gradients and quadrupole couplings", "method": {"name": "r²SCAN", "program": "dft", "known_error": "In our tests on 74 crystals, 83 quadrupole couplings of various elements lay typically 10% from the measured ones, and within 25% four times in five, though small ones can be far off."}, "notes": ["The gradients are for atoms at rest. Vzz is the tensor's principal value of largest size. A coupling is the size of eQVzz/h, for the isotope's tabulated quadrupole moment Q (Stone, IAEA, INDC(NDS)-0833, 2021). A site's number counts its element's sites in the structure's order."], "caution": "Some of these results are doubtful; see the notes after them.", "structure": {"cell": {"a": 4.206, "b": 12.091, "c": 13.487}, "sites": [["Sr", "2a", 0, 0, 0], ["Sr", "2b", 0.5, 0, 0.2695], ["Sr", "4d", 0, 0.2112, 0.7969], ["Sr", "4e", 0.5, 0.158, 0.5569], ["Rh", "2a", 0, 0, 0.6839], ["Ga", "2b", 0.5, 0, 0.7789]], "relaxed_in": "r²SCAN", "starting_structure": "a calculated one from the Alexandria database"}, "values": {"sites": {"Sr1": {"Vzz_1e21_V_per_m2": 0.73, "asymmetry": 0.26, "isotope": "87Sr", "quadrupole_coupling_size_MHz": 5.36, "highest_NQR_line_MHz": 0.888}, "Sr2": {"Vzz_1e21_V_per_m2": -1.07, "asymmetry": 0.48, "isotope": "87Sr", "quadrupole_coupling_size_MHz": 7.87, "highest_NQR_line_MHz": 1.29}, "Sr3": {"Vzz_1e21_V_per_m2": -5.29, "asymmetry": 0.87, "isotope": "87Sr", "quadrupole_coupling_size_MHz": 39.0, "highest_NQR_line_MHz": 6.09}, "Sr4": {"Vzz_1e21_V_per_m2": 4.54, "asymmetry": 0.81, "isotope": "87Sr", "quadrupole_coupling_size_MHz": 33.5, "highest_NQR_line_MHz": 5.28}, "Rh": {"Vzz_1e21_V_per_m2": 7.07, "asymmetry": 0.21}, "Ga": {"Vzz_1e21_V_per_m2": 7.43, "asymmetry": 0.82, "Vzz_axis": "along b", "isotope": "69Ga", "quadrupole_coupling_size_MHz": 30.7, "highest_NQR_line_MHz": 17.0}}}, "ground_state": {"method": "r²SCAN", "program": "dft", "energy_above_hull_meV_per_atom": 74, "magnetic_order": "none"}, "notes_on_the_results": {"notes": ["By Löwdin's projections, Ga's p orbital along the axis of Vzz holds 0.76 electrons, and the two across it 0.78 each on average. These counts move charge from anions to cations, so they compare only between sites with like neighbours, and to about 0.03 electron. In our tests an imbalance of under 0.2 electron followed the gradient poorly.", "At Sr1, Sr2, Sr3, Sr4 and Rh, a coarser mesh of k-points may change the gradient by up to a quarter, or by 0.04 × 10²¹ V/m² where it is small.", "Where the asymmetry is near 1, Vzz's sign and axis say little."]}, "run_times": {"this_property": ["r²SCAN single point with electric field gradients, 2 runs (8 atoms): 20 s (576 k-points) and 36 s (1,176 k-points) on 16 vCPUs (AMD EPYC).", "r²SCAN single point (8 atoms, 256 k-points): 68 s on 4 vCPUs (AMD EPYC).", "Together these used 19 vCPU-minutes."]}}